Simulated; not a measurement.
{"material": "amorphous Al₅₄Ba₂₅Si₁₆B₅ oxide", "nominal_atomic_percent": {"Al": 22.0, "B": 2.04, "Ba": 10.18, "O": 59.27, "Si": 6.52}, "how_its_cells_were_made": "The learned potential PET-MAD-S 1.6 cooled 6 melts of about 100 atoms (starting temperature 3800 to 4500 K) at 100 to 120 K/ps, with its pressure corrected to DFT's, to 45% of their starting temperature, and then to 300 K in a few ps. VASP, in r²SCAN+rVV10 without spin, then relaxed each glass's atoms and volume at 0 K. Springs kept the hot anions from pairing. So fast a quench leaves more disorder than a real glass has, and the composition may really crystallise or unmix.", "cell": "Number 6 of 6. One cell's values scatter about the glass's.", "atoms_in_the_cell": {"Al": 22, "B": 2, "Ba": 10, "O": 58, "Si": 6}, "structure": {"method": "A learned potential's quench, last relaxed in r²SCAN+rVV10 by our DFT code.", "cubic_cell_side_angstrom": 11.233, "positions_angstrom": {"Al": [[9.7, 0.34, 0.68], [1.64, 2.87, 10.88], [6.97, 7.78, 2.06], [7.93, 2.5, 1.62], [0.51, 2.63, 2.9], [0.89, 1.22, 6.65], [11.15, 6.91, 5.52], [5.38, 0.82, 0.67], [6.06, 4.84, 2.73], [4.14, 8.55, 7.29], [10.32, 3.13, 0.04], [0.24, 11.05, 4.15], [7.95, 9.36, 10.9], [0.16, 4.03, 8.25], [0.38, 3.76, 5.21], [4.99, 9.39, 0.41], [10.25, 8.37, 2.82], [2.33, 6.13, 7.11], [5.57, 10.15, 3.46], [8.49, 10.46, 2.7], [6.06, 7.23, 4.82], [6.84, 9.92, 8.05]], "B": [[5.73, 0.96, 7.2], [4.55, 10.88, 9.14]], "Ba": [[8.32, 1.62, 5.11], [4.48, 3.78, 8.12], [3.99, 2.56, 4.36], [9.01, 5.17, 3.75], [7.76, 1.74, 9.32], [2.92, 6.16, 3.94], [2.0, 10.39, 1.37], [7.51, 5.63, 10.48], [2.37, 6.6, 10.53], [0.66, 9.21, 7.75]], "O": [[4.47, 4.39, 2.15], [7.77, 7.13, 5.21], [6.54, 8.48, 0.42], [0.61, 2.95, 6.79], [6.87, 1.65, 0.53], [10.8, 10.31, 0.19], [8.49, 8.49, 2.55], [1.64, 3.64, 3.92], [0.91, 0.57, 8.27], [7.07, 4.07, 8.4], [7.14, 10.84, 3.72], [9.77, 1.57, 10.75], [0.23, 3.62, 10.01], [10.84, 7.17, 3.85], [0.42, 3.05, 1.2], [10.2, 10.11, 3.32], [5.07, 0.86, 8.45], [6.84, 0.13, 7.04], [5.03, 7.9, 5.98], [11.2, 8.09, 1.38], [7.66, 10.31, 9.52], [5.32, 4.2, 10.83], [5.59, 5.67, 4.19], [10.89, 5.22, 5.7], [5.15, 10.62, 1.76], [0.89, 0.94, 2.98], [2.39, 0.87, 5.75], [5.09, 9.64, 8.44], [4.22, 10.78, 4.37], [4.18, 2.05, 0.99], [0.57, 8.29, 10.06], [8.36, 6.15, 7.62], [10.01, 7.86, 6.46], [8.85, 3.79, 0.73], [3.12, 10.89, 9.19], [3.19, 4.96, 6.14], [3.04, 9.71, 6.58], [7.0, 6.07, 1.86], [8.16, 4.0, 5.93], [8.31, 10.49, 0.93], [9.22, 8.17, 10.78], [10.45, 3.0, 4.06], [1.27, 5.38, 8.27], [1.57, 1.05, 10.9], [7.06, 3.37, 2.89], [2.75, 4.1, 0.22], [1.53, 7.26, 6.01], [2.57, 2.44, 9.22], [3.59, 8.47, 0.57], [9.07, 1.16, 2.22], [9.62, 3.93, 8.21], [7.64, 8.61, 7.38], [3.28, 7.27, 8.14], [5.05, 10.86, 10.56], [1.66, 9.98, 4.33], [5.84, 8.36, 3.33], [10.9, 0.39, 5.7], [5.48, 1.97, 6.36]], "Si": [[2.08, 0.9, 9.36], [10.73, 8.68, 11.16], [2.86, 10.6, 5.25], [8.44, 7.46, 6.65], [4.26, 3.67, 0.68], [8.3, 4.5, 7.43]]}}, "density": {"method": "The volume that VASP's r²SCAN+rVV10 gave after the learned potential's quench.", "known_error": "It was 4% from the measured density (root mean square) in 45 oxide glasses and dense films.", "g_per_cm3": 3.61}, "thermal_conductivity": {"method": "Calculated by the harmonic theory of Allen and Feldman, in r²SCAN+rVV10 without spin, by our plane-wave PAW DFT code. That relaxed the cell's atoms again at its volume, to 0.003 eV/Å, and found its force constants by perturbation theory, at 500 eV and Γ. They were interpolated to 4×4×4 wavevectors, with the long-ranged forces of the Born charges. A mode's diffusivity sums its couplings to the others by the heat flux, and we gave that sum's delta function a Gaussian's standard deviation of 1.3 meV, which is four spacings of the lower half of the modes. The modes have Bose–Einstein statistics, and the structure is frozen at every temperature. Anharmonicity, the long free paths of sound waves, any electrons' heat and a film's interfaces are left out.", "known_error": "It usually reads low, and it failed its check on films. For about 55 bulk oxide glasses at room temperature, it gave a median 0.8 of the measured value, and 0.65 to 1.1 for eight in ten. About a quarter of those were measured as diffusivities, which we multiplied by our own heat capacities. For 19 oxide and nitride films the median was 0.8 too, but that range was 0.5 to 1.6, and it predicted the changes between one laboratory's films no better than assuming none. In–Zn and In–Ga–Zn oxides read 0.45 to 0.75, and no oxide of Hf or Zr could be checked. Other temperatures are nearly unchecked, and the cold values can be much lower still, as Si₃N₄'s was at 100 K.", "at_300_k_w_per_m_k": 0.679, "along_x_y_and_z_at_300_k_w_per_m_k": [0.689, 0.686, 0.661], "by_temperature_w_per_m_k": {"100 K": 0.329, "150 K": 0.461, "200 K": 0.557, "250 K": 0.627, "300 K": 0.679, "400 K": 0.748, "500 K": 0.789, "600 K": 0.814}}, "dielectric_response": {"method": "Perturbation theory in r²SCAN+rVV10 by our DFT code, on a shifted 2×2×2 mesh, with the ions' part from the harmonic modes at Γ. One soft mode can dominate that part in a cell.", "known_error": "These weren't themselves checked against measurements. In 356 oxide cells both constants were a median 2% above those of a method in VASP, whose static constant erred by about 25% against measured oxides. That one was 1.6 to 1.8 times too high for five of nine films with much La or Zr, and only 0.4 to 0.6 of the four highest measured constants, those of Nb₂O₅, SrTa₂O₆, LaLuO₃ and a bismuth borate.", "electronic_dielectric_constant": 2.72, "static_dielectric_constant": 9.89, "mean_born_charges_e": {"Al": 2.57, "B": 2.24, "Ba": 2.61, "O": -1.82, "Si": 3.04}}, "run_times": ["r²SCAN+rVV10 relaxation, perturbation theory with a field and Allen–Feldman sums in our DFT code (98 atoms): 436 s on 16 vCPUs (AMD EPYC)."]}